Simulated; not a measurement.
{"property": "adsorption energy", "adsorbate": "H2O", "adsorbate_name": "water", "adsorbate_formula": "H2O", "surface": "a free monolayer of MoSe₂", "series": ["Adsorption of the hydrides of C, N, O and F on a free monolayer of MoSe₂, changing the element", "Adsorption of water and the alcohols, ROH, on a free monolayer of MoSe₂, changing the group R", "Adsorption of OHx on a free monolayer of MoSe₂, changing the number of H", "Adsorption of oxidants on a free monolayer of MoSe₂, changing the oxidant", "Adsorption of H2O on layered materials, changing the material"], "definition": "The energy of the slab with one adsorbate, less those of the relaxed clean slab and the free adsorbate, so that a negative one means binding. It has no zero-point, thermal or spin–orbit term.", "method": "Plane-wave PAW DFT, with a dipole correction and Gaussian smearing of 0.01 eV, extrapolated to none. r²SCAN+rVV10 relaxed the slabs at a cutoff of 570 eV with a shifted 2×2 mesh. rev-vdW-DF2, RPBE-D3, HSE06-D3 and ωB97M-V are self-consistent single points on those structures, at 510 eV (570 for ωB97M-V). D3 is the dftd3 library's, with zero damping for RPBE and Becke–Johnson damping for HSE06. The free adsorbate is in a box, at Γ. The DFT code's cutoffs are the middle of a smooth edge, and its single points have its search for lower electronic states. The slab's runs have no spin, and that with the adsorbate was tested for a magnetic state.", "slab": "The sheet has the bulk crystal's lattice, and one atom is held so that it can't drift. Its cell has 32 Se and 16 Mo, and one adsorbate on one side, which is 0.66 per nm².", "search": "The learned potential PET-MAD with D3 proposed poses from 80 starts and 24 further moves. DFT took a few steps in 10 trials, and went on to relax 4. The search was for the whole molecule, and didn't look for its reactions, whose products may lie much lower. Starts were put in contact, so a barrier may lie between the gas and a structure here.", "known_errors": "Against 9 measured energies of hydrocarbons, N₂ and CO on graphite or graphene, r²SCAN+rVV10 passed our check. It missed them by 0.01 eV on average (3% of their mean), and changes between like cases by 0.02 eV (7%). The other methods' errors in the energies were 6% in rev-vdW-DF2 and 6% in RPBE-D3. No other layered crystal was checked, so this case counts as unchecked. In 76 adsorptions of molecules on silicon and, less often, its oxide and nitride, mostly weak ones, the mean differences from our values corrected to CCSD(T) were 8% (0.05 eV) for r²SCAN+rVV10, 10% for rev-vdW-DF2, 12% for ωB97M-V, 15% for RPBE-D3 and 17% for HSE06-D3. In 70 random cases, two searches that were at least as thorough as this one differed by over 0.05 eV in five (by up to 1.2 eV, or about 50%), and in a sixth only one of them found a minimum with the molecule whole. So a lower structure is missed in a few per cent or more. In 25 cases, 1.3 to 2 times the area moved the energy by 0.02 eV on average (1%), and 0.19 at most. In 27 cases on nine crystalline faces, a slab half as thick again moved it by 0.01 eV on average (1%) and 0.08 at most, but on rutile TiO₂(110) the thickness moved it by up to 0.3 eV (12%).", "adsorption_energy_eV": {"r²SCAN+rVV10": -0.15, "rev-vdW-DF2": -0.13, "RPBE-D3": -0.15, "HSE06-D3": -0.17, "ωB97M-V": -0.14}, "agreement": "The 5 functionals agree on the sign. They span 0.04 eV, or 27% of r²SCAN+rVV10's value.", "in_r²SCAN+rVV10": {"geometry": {"about": "A bond here is a distance within 0.4 Å of the sum of two covalent radii, or 0.3 Å with H.", "binding": "No atom of it is within bonding distance of the surface, and it has no ordinary hydrogen bond.", "pair_that_comes_nearest_to_a_bond_ang": {"adsorbate H to surface Se": 2.89}, "height_of_its_lowest_O_over_the_outermost_Se_ang": 3.0, "its_most_changed_bonds_free_and_adsorbed_ang": {"O–H": [[0.96, 0.962], [0.96, 0.962]]}, "largest_move_in_the_slab_but_for_H_ang": {"Se": 0.01}, "shortest_distance_to_its_periodic_images_ang": 11.71}, "parts_of_the_energy_eV": {"straining_the_slab": 0.0, "straining_the_adsorbate": 0.0, "joining_the_two_in_those_shapes": -0.15}, "rVV10's_term_within_the_whole_eV": -0.07, "bader_charges_e": {"net_on_the_adsorbate's_atoms": -0.01}, "dipole_of_the_free_adsorbate_debye": 1.84, "shift_of_the_vacuum_level_on_adsorption_eV": 0.21, "vibrations": {"about": "Harmonic and unscaled. The slab is fixed. Modes against the surface are rough, and those under 100 cm⁻¹ aren't listed.", "free_per_cm": [3914, 3808, 1639], "adsorbed_per_cm": [3872, 3774, 1634, 140], "change_of_zero_point_energy_on_adsorption_eV": 0.02}, "other_relaxed_structures": [{"binding": "No atom of it is within bonding distance of the surface. It donates 1 hydrogen bond.", "energy_from_the_same_zero_eV": -0.14}], "structure": {"about": "In Å, from the slab's nearest atom, with z along the outward normal.", "cell_ang": [[13.222, 0.0, 0.0], [-6.611, 11.45, 0.0], [0.0, 0.0, 20.0]], "adsorbate": ["O 1.66 -0.95 3.00", "H 1.58 -1.87 2.73", "H 0.83 -0.55 2.71"], "nearest_atoms_of_the_slab": ["Se 0.00 0.00 0.00", "Se 1.66 -2.87 0.00", "Se 3.31 0.00 0.01", "Se -1.65 -2.87 0.01", "Se 1.66 2.86 0.01", "Se 4.96 -2.87 0.01", "Mo 0.00 -1.91 -1.65", "Mo 1.66 0.95 -1.65", "Mo 3.31 -1.91 -1.65", "Se -3.30 0.00 0.00"]}}, "orbital_levels_from_the_vacuum_eV": {"about": "A thin slab's edges differ from a thick crystal's, and may be those of either face. An empty level within 1.2 eV of the vacuum is left out.", "r²SCAN+rVV10": {"clean_slab_over_the_whole_zone": {"highest_filled": -5.58, "lowest_empty": -4.02}, "free_adsorbate": {"highest_filled": -7.59}, "with_the_adsorbate_on_the_mesh": {"highest_filled": -5.84, "lowest_empty": -4.19, "shares_of_those_on_the_adsorbate": [0.0, 0.0]}}, "HSE06": {"clean_slab_over_the_whole_zone": {"highest_filled": -5.73, "lowest_empty": -3.82}, "free_adsorbate": {"highest_filled": -8.68}, "with_the_adsorbate_on_the_mesh": {"highest_filled": -6.0, "lowest_empty": -3.99, "shares_of_those_on_the_adsorbate": [0.0, 0.0]}}}, "runs_below": "They are those on the slab with its adsorbate, and any that ran out of memory. The references' had like inputs, and are left out with their warnings. The first steps were stopped after six on purpose, which the DFT code can call a failure.", "run_times": ["search for poses with the learned potential PET-MAD-S 1.6.0 and D3 (51 atoms): 640 s on 16 vCPUs (AMD EPYC).", "r²SCAN+rVV10 first steps from several poses in the DFT code, 3 runs (51 atoms): 386 to 870 s each on 8 vCPUs (AMD EPYC).", "r²SCAN+rVV10 relaxation, 3 runs (51 atoms): 69 to 632 s each on 8 vCPUs (AMD EPYC).", "r²SCAN+rVV10 forces at displaced structures, for vibrations, in the DFT code (51 atoms): 1,134 s on 8 vCPUs (AMD EPYC).", "r²SCAN+rVV10 single point, 3 runs (51 atoms): 808 to 1,141 s each on 8 vCPUs (AMD EPYC).", "rev-vdW-DF2 and RPBE single points (51 atoms): 78 s on 8 vCPUs (AMD EPYC).", "HSE06 single point (51 atoms): 25 s on one H200.", "ωB97M-V single point (51 atoms): 51 s on one H200."]}